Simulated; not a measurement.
{"formula": "Ba2Ga3Al", "space_group": "Fmmm", "property": "relaxed structure and formation energy", "method": {"name": "r²SCAN", "program": "dft", "known_error": "On alloys and other crystals with few anions or none in our tests, it missed measured formation enthalpies by 0.05 eV per atom and volumes by 1.5% on average. Its competing phases and elements may have used any of our builds. Put on one zero, their energies agreed within 0.13 meV per atom in nine of ten, but about one magnetic run in fifty ended in another state."}, "notes": ["A learned potential took the relaxation's first steps, and DFT finished it. No distortion of lower symmetry was looked for, except any that an order of spins or orbitals brings, so the crystal may be unstable against one.", "The hull is built from a list of measured and predicted phases of these elements, in the same method. Most of those were relaxed by a learned potential and then loosely by DFT, which in a few left the potential's cell as it was.", "The states at the Fermi level are averaged over about 0.1 eV.", "A label such as Ba1 counts that element's sites, in the structure's order.", "The formation energy is relative to bcc Ba, α-Ga and fcc Al."], "structure": {"cell": {"a": 8.879, "b": 10.338, "c": 15.399}, "sites": [["Ba", "8f", 0.25, 0.25, 0.25], ["Ba", "8h", 0, 0.2468, 0], ["Ga", "8i", 0, 0, 0.1658], ["Ga", "16n", 0.2486, 0, 0.0826], ["Al", "8i", 0, 0, 0.3336]], "relaxed_in": "r²SCAN", "before_relaxation": {"source": "a calculated one from the Alexandria database", "space_group": "Fmmm", "cell": {"a": 8.955, "b": 10.345, "c": 15.513}, "sites": [["Ba", "8f", 0.25, 0.25, 0.25], ["Ba", "8h", 0, 0.2477, 0], ["Ga", "8i", 0, 0, 0.1662], ["Ga", "16n", 0.2491, 0, 0.0828], ["Al", "8i", 0, 0, 0.3335]]}}, "values": {"formation_energy_eV_per_atom": -0.505, "energy_above_hull_meV_per_atom": 13, "cohesive_energy_eV_per_atom": 3.2, "band_gap_eV": 0.0, "states_at_fermi_level_per_eV_per_atom": 0.59, "unenhanced_sommerfeld_coefficient_mJ_per_K2_per_mol_of_atoms": 1.39, "density_g_per_cm3": 4.8, "volume_Å3_per_atom": 29.45, "magnetic_order": "none", "dimensions_of_bonding": 3, "is_polar": false, "nearest_neighbours_Å": {"Ga–Ga": 2.54, "Ga–Al": 2.58, "Ba–Ga": 3.61, "Ba–Al": 3.64}, "neighbours": {"Ba1": "4 Al at 3.64 Å, 8 Ga at 3.65 Å and 6 Ba at 4.44 Å", "Ba2": "10 Ga (6 at 3.61 and 4 at 3.67 Å), 2 Al at 3.66 Å and 6 Ba at 4.44 Å", "Ga1": "2 Ga at 2.55 Å, 1 Al at 2.58 Å and 6 Ba (2 at 3.61 and 4 at 3.65 Å)", "Ga2": "2 Ga at 2.54 and 2.55 Å, 1 Al at 2.58 Å and 6 Ba (2 at 3.61, 2 at 3.65 and 2 at 3.67 Å)", "Al": "3 Ga at 2.58 Å and 6 Ba (4 at 3.64 and 2 at 3.66 Å)"}, "lowest_mixture_of_other_formulas": [{"formula": "BaGa2", "space_group": "P6/mmm", "share_of_atoms": 0.5, "formation_energy_eV_per_atom": -0.577, "structure_is_from": "the Materials Project"}, {"formula": "BaGaAl", "space_group": "P4/nmm", "share_of_atoms": 0.5, "formation_energy_eV_per_atom": -0.458, "structure_is_from": "Alexandria"}], "energy_above_that_mixture_meV_per_atom": 13}, "notes_on_the_results": {"notes": ["Another structure of this formula, one from the Materials Project in space group Cm, lies 26 meV per atom above the crystal.", "No lower state came from starting with parallel or opposed spins."]}, "run_times": {"relaxation_and_ground_state": ["The learned potential PET-MAD, first guess at the structure, which DFT may not use (12 atoms): 11 s on 4 vCPUs (AMD EPYC).", "r²SCAN single point, 5 runs (12 atoms): from 11 s (96 k-points, light settings) to 22 s (32 k-points, spin-polarised) on 4 vCPUs (AMD EPYC), summing to 93 s.", "r²SCAN single point, 5 runs: from 11 s (12 atoms, 288 k-points) to 20 s (24 atoms, 48 k-points, spin-polarised, light settings) on 16 vCPUs (AMD EPYC), summing to 76 s.", "r²SCAN relaxation (12 atoms, 128 k-points, 5 steps): 12 s on 16 vCPUs (AMD EPYC).", "r²SCAN single point with band energies (12 atoms, 147 k-points, bands at 110 k-points): 14 s on 16 vCPUs (AMD EPYC).", "Together these used 34 vCPU-minutes."]}}